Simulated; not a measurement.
{"film": "amorphous InGaZnO₄", "defect": "one added H", "method": "Plane-wave PAW DFT in VASP 6.6.1, with the potentials In_d, Ga_d_GW, Zn, O and H, at 450 eV, in a periodic amorphous cell of about 72 metal atoms, made self-consistent at the one k-point (¼, ¼, ¼). Each run begins with a rough one in PBEsol, which in a charged cell gives a BRMIX warning, as it starts from neutral atoms. Every run is a single point at a structure that r²SCAN relaxed in our DFT code, in a cell that a learned potential had quenched. A defect's structure is a minimum from a search about one site. It needn't be the lowest there, nor its charge the stable one. The cell has one defect for about 100 O, and a uniform background cancels any charge. Its O are matched to the perfect film's by the least movement, which also names any vacant site, and a distance from the defect is from the nearest of that site and its H. The O K edge is the absorption of X-rays by one O's 1s electron, in the dipole approximation, as the mean of three polarisations. The cell is made self-consistent, without spin, with a whole 1s electron or half of one taken from that O and from the cell, in the meta-GGA r²SCAN or LAK. With that density held, the empty levels are found at four special k-points. A line's energy is its level, plus the cost in total energy of the whole hole in the same functional, plus one constant for each method, which puts crystalline ZnO's highest peak at 537.6 eV, the median of seven published spectra, which span 1.1 eV. Lines are Gaussians, 1 eV wide at half height, and there are no vibrations or excitations of a second electron. Everything is for 528 to 548 eV. The edge is where the cross-section first reaches 0.25 Mb, the mean energy is weighted by it, and a peak is a maximum that stands out by 3% of the highest. An initial-state shift is the depth of r²SCAN's 1s level with no hole, less the mean in the perfect cell. For that, the levels of the half of the atoms that lie furthest from the defect are aligned with the perfect cell's. The O is the hydroxyl's, or at a vacancy the one within 4 Å whose level the vacancy changes most, up or down. It's compared with the O at the same site of the perfect film. A film's spectrum would be the mean over all its O. The initial-state shifts aren't corrected for the charged defect's periodic images or background. In, Ga and Zn count as bonded to O within 2.65, 2.35 and 2.5 Å, and to H within 2.45, 2.2 and 2.25, and H to O within 1.3.", "film's_making": "The film is modelled by 8 cubic, periodic and stoichiometric cells of 168 atoms, with no surface and no hydrogen of their own. A learned potential cooled each from a melt, at 10 K/ps from 1,900 to 700 K, at no pressure. r²SCAN relaxed the cells to zero pressure, though a cube keeps a shear stress of about 1 GPa, and aged them: it put a vacancy (neutral, and +2) or a proton at each O, or a hydride beside each metal atom, relaxed, undid that and relaxed again, and kept any form that was over 0.04 eV lower with no O–O or metal–metal bond. A wider search can still find lower ones. A sputtered or ALD film isn't made so, and its structure may differ.", "known_errors": "At three sites in r²SCAN with a whole hole, a 3×3×3 mesh in place of the four k-points changed the cross-section by 1% on average, and moved the edge and peaks by at most 0.1 eV, though a faint peak can come or go. No larger cell was tried, and no second code has repeated a spectrum.", "lab_check": "Six measured peaks of crystalline β-Ga₂O₃, In₂O₃ and Mg(OH)₂ were compared with our nearest ones. On the scale that we had fixed beforehand, from the highest peaks of ZnO and MgO, r²SCAN's with a whole hole were 1.0 eV off on average, or 30% of the peaks' spacing, which misses our bar of 15%. That matched different peaks of MgO, so after seeing the spectra we set the scale here on ZnO alone. On it the miss is 0.5 eV (15%) with a whole hole in either functional, which is no fresh test. Half a hole does as well on the oxides, but gives no separate first peak in the hydroxide. The heights weren't checked, and we found no measured spectrum of a film like these or of a defect.", "series": "O K edges: added H atoms in amorphous InGaZnO₄", "cell": {"name": "cell 7, site 140", "atoms_with_no_defect": "In24 Ga24 Zn24 O96", "side_Å": 12.85, "film's_density_g/cm³": 5.84}, "charge": "+1", "hydrogen_is": "a hydroxyl", "atoms_within_4_Å_of_the_defect_or_described_below,_by_their_numbers_in_this_cell,_xyz_in_Å": "H 168: 0.00 0.00 0.00; O 85: -0.03 0.94 0.26; O 122: -1.13 0.05 -2.02; O 139: -0.11 -2.37 0.79; Zn 70: -1.58 1.03 1.65; Ga 40: -1.23 1.80 -1.27; In 21: 2.07 1.51 0.34; O 154: 2.24 0.83 -1.58; O 148: -2.70 -0.41 1.24; O 140: 0.93 -2.02 -2.26; O 113: 2.54 0.42 2.01; O 128: -2.45 2.17 0.18; In 23: -2.13 -2.34 1.32; In 19: -0.34 -3.24 -1.10; Ga 33: -2.66 -1.03 -2.06; O 94: 0.03 3.13 -1.66; O 166: -2.49 -2.49 -0.88; O 99: 0.29 -0.43 3.60; In 13: 0.13 -0.59 -3.59; O 130: -0.66 2.08 2.98; Zn 57: 1.46 -3.34 1.46; O 102: 3.62 -1.41 -0.73", "O": "atom 85", "is": "a hydroxyl's O", "neighbours_(and_how_many_O_each_metal_has)": "Zn at 2.08 Å (4 O), Ga at 2.13 Å (5 O), In at 2.18 Å (5 O); H at 0.974 Å", "from_the_defect_Å": 0.97, "in_the_perfect_film": "Ga at 1.89 Å (5 O), Zn at 1.91 Å (4 O), In at 2.02 Å (5 O)", "moved_from_there_Å": 0.35, "initial-state_shift_in_r²SCAN_eV": 0.85, "of_which_the_change_from_the_perfect_film_eV": 1.88, "absorption_in_the_perfect_film": {"cross-section_in_Mb_at_every_0.5_eV_from_528_eV": {"r²SCAN, whole hole": "0.00 0.00 0.00 0.00 0.01 0.04 0.10 0.24 0.36 0.41 0.43 0.59 0.73 0.73 0.63 0.57 0.59 0.72 0.91 0.94 0.82 0.78 0.81 0.83 0.79 0.73 0.65 0.53 0.43 0.37 0.35 0.34 0.34 0.33 0.33 0.34 0.36 0.38 0.39 0.40 0.43", "r²SCAN, half a hole": "0.00 0.00 0.00 0.01 0.03 0.07 0.16 0.27 0.35 0.38 0.46 0.57 0.69 0.68 0.60 0.55 0.61 0.79 0.94 0.92 0.87 0.87 0.95 1.02 1.03 0.99 0.88 0.75 0.62 0.52 0.46 0.42 0.41 0.41 0.41 0.40 0.42 0.43 0.45 0.48 0.47", "LAK, whole hole": "0.00 0.00 0.00 0.00 0.02 0.04 0.12 0.26 0.37 0.40 0.45 0.62 0.74 0.73 0.62 0.57 0.59 0.72 0.88 0.89 0.79 0.75 0.77 0.77 0.72 0.67 0.61 0.53 0.44 0.38 0.35 0.34 0.33 0.32 0.33 0.34 0.36 0.38 0.39 0.41 0.42"}, "peaks_in_eV_(and_Mb)": {"r²SCAN, whole hole": "534.2 (0.75), 537.3 (0.95), 539.5 (0.83)", "r²SCAN, half a hole": "534.2 (0.70), 537.1 (0.95), 539.8 (1.03)", "LAK, whole hole": "534.2 (0.76), 537.3 (0.91), 539.3 (0.78)"}, "edge_eV": {"r²SCAN, whole hole": 531.53, "r²SCAN, half a hole": 531.4, "LAK, whole hole": 531.48}, "mean_energy_eV": {"r²SCAN, whole hole": 538.92, "r²SCAN, half a hole": 539.25, "LAK, whole hole": 538.88}}, "absorption_with_the_defect": {"cross-section_in_Mb_at_every_0.5_eV_from_528_eV": {"r²SCAN, whole hole": "0.00 0.00 0.00 0.00 0.00 0.00 0.00 0.00 0.00 0.02 0.06 0.17 0.34 0.50 0.72 1.17 1.56 1.50 1.13 0.85 0.78 0.86 0.96 0.97 0.87 0.78 0.79 0.77 0.65 0.54 0.48 0.40 0.32 0.28 0.27 0.29 0.32 0.32 0.31 0.32 0.31", "r²SCAN, half a hole": "0.00 0.00 0.00 0.00 0.00 0.00 0.00 0.00 0.01 0.03 0.09 0.19 0.30 0.35 0.40 0.57 0.78 1.00 1.09 1.05 1.03 1.12 1.23 1.20 1.09 1.07 1.12 1.10 0.97 0.85 0.70 0.55 0.44 0.37 0.36 0.37 0.37 0.36 0.38 0.37 0.37", "LAK, whole hole": "0.00 0.00 0.00 0.00 0.00 0.00 0.00 0.00 0.01 0.02 0.07 0.17 0.36 0.56 0.88 1.30 1.52 1.37 1.01 0.78 0.74 0.80 0.89 0.93 0.84 0.74 0.74 0.75 0.65 0.53 0.48 0.41 0.33 0.29 0.27 0.29 0.31 0.32 0.30 0.31 0.30"}, "peaks_in_eV_(and_Mb)": {"r²SCAN, whole hole": "536.2 (1.59), 539.2 (0.98)", "r²SCAN, half a hole": "537.0 (1.09), 539.1 (1.24), 541.2 (1.13)", "LAK, whole hole": "536.0 (1.52), 539.4 (0.93)"}, "edge_eV": {"r²SCAN, whole hole": 533.74, "r²SCAN, half a hole": 533.76, "LAK, whole hole": 533.72}, "mean_energy_eV": {"r²SCAN, whole hole": 539.31, "r²SCAN, half a hole": 540.08, "LAK, whole hole": 539.25}}, "change_from_the_perfect_film_eV": {"edge": {"r²SCAN, whole hole": 2.21, "r²SCAN, half a hole": 2.36, "LAK, whole hole": 2.24}, "mean energy": {"r²SCAN, whole hole": 0.4, "r²SCAN, half a hole": 0.83, "LAK, whole hole": 0.37}}, "run_times": ["r²SCAN ground state, with core levels and field gradients, in VASP, 2 runs (168 to 169 atoms): 541 to 674 s each on 16 vCPUs (AMD EPYC).", "r²SCAN single point with a core hole, and its absorption at that density, in VASP, 2 runs (168 to 169 atoms): 1,897 to 2,067 s each on 16 vCPUs (AMD EPYC, Intel Xeon).", "r²SCAN single point with half a core hole, and its absorption at that density, in VASP, 2 runs (168 to 169 atoms): 2,684 to 3,232 s each on 16 vCPUs (AMD EPYC).", "LAK single point with a core hole, and its absorption at that density, in VASP, 2 runs (168 to 169 atoms): 1,550 to 2,002 s each on 16 vCPUs (AMD EPYC, Intel Xeon).", "LAK ground state, with core levels and field gradients, in VASP, 2 runs (168 to 169 atoms): 797 to 879 s each on 16 vCPUs (AMD EPYC, Intel Xeon)."]}